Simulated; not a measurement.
{"material": "amorphous Si₇₁P₁₈Ge₁₁ oxide", "nominal_atomic_percent": {"Ge": 3.56, "O": 67.64, "P": 5.83, "Si": 22.98}, "how_its_cells_were_made": "The learned potential PET-MAD-S 1.6 cooled 6 melts of about 101 atoms (starting temperature 4100 to 4500 K) at 89 to 99 K/ps, with its pressure corrected to DFT's, to 45% of their starting temperature, and then to 300 K in a few ps. VASP, in r²SCAN+rVV10 without spin, then relaxed each glass's atoms and volume at 0 K. Springs kept the hot anions from pairing. So fast a quench leaves more disorder than a real glass has, and the composition may really crystallise or unmix.", "cell": "Number 1 of 6. One cell's values scatter about the glass's.", "atoms_in_the_cell": {"Ge": 3, "O": 67, "P": 6, "Si": 23}, "structure": {"method": "A learned potential's quench, last relaxed in r²SCAN+rVV10 by our DFT code.", "cubic_cell_side_angstrom": 11.381, "positions_angstrom": {"Ge": [[11.0, 0.0, 10.35], [3.63, 9.88, 5.06], [10.35, 4.04, 1.32]], "O": [[5.34, 4.12, 8.61], [2.05, 8.25, 0.58], [7.47, 9.15, 9.45], [2.74, 1.4, 6.17], [7.18, 4.27, 0.3], [7.68, 3.62, 7.25], [5.5, 3.1, 1.91], [7.26, 9.48, 3.2], [5.25, 9.37, 4.85], [5.91, 5.19, 4.76], [10.61, 0.3, 8.67], [8.5, 5.27, 5.6], [1.38, 7.7, 9.63], [6.46, 6.46, 1.65], [1.2, 4.54, 6.42], [4.67, 7.03, 3.37], [7.99, 1.72, 1.3], [1.86, 5.72, 0.29], [0.95, 10.89, 6.83], [4.03, 6.81, 0.96], [2.65, 8.55, 4.56], [3.82, 4.6, 3.12], [1.61, 2.1, 3.91], [6.16, 11.2, 1.38], [0.84, 0.62, 1.99], [0.42, 3.19, 1.67], [11.02, 7.81, 0.06], [7.47, 2.05, 3.77], [6.55, 5.97, 7.17], [2.55, 0.68, 8.59], [0.43, 8.61, 3.11], [9.69, 4.01, 11.07], [10.17, 10.29, 2.17], [2.93, 3.07, 9.5], [3.45, 10.29, 6.74], [5.32, 8.75, 1.67], [2.0, 6.86, 7.31], [9.45, 7.84, 2.22], [3.27, 5.68, 9.26], [7.13, 7.49, 5.0], [9.8, 1.34, 2.9], [7.79, 5.09, 9.34], [2.94, 2.44, 1.76], [7.65, 0.05, 10.6], [7.64, 9.91, 5.81], [9.06, 3.62, 2.46], [5.99, 1.98, 11.05], [0.95, 6.64, 4.87], [10.21, 0.77, 0.34], [0.83, 9.93, 10.63], [10.08, 9.42, 7.17], [8.78, 6.44, 11.37], [10.73, 5.7, 1.65], [9.68, 9.99, 10.44], [2.16, 6.81, 2.59], [0.95, 1.29, 10.45], [9.87, 0.08, 6.0], [10.07, 4.41, 7.42], [9.71, 9.12, 4.54], [3.4, 5.78, 5.39], [3.11, 11.22, 4.08], [4.21, 2.21, 4.08], [4.61, 4.27, 11.09], [0.65, 5.24, 8.89], [0.7, 2.69, 8.21], [9.5, 2.91, 5.5], [7.78, 9.35, 0.59]], "P": [[2.47, 6.76, 1.09], [8.97, 3.94, 6.36], [5.25, 7.21, 1.92], [8.48, 2.18, 2.74], [0.9, 8.45, 10.89], [8.14, 9.92, 10.49]], "Si": [[10.62, 0.4, 1.84], [1.52, 7.71, 3.82], [2.42, 0.12, 7.11], [1.89, 5.93, 5.99], [8.35, 4.96, 10.84], [5.82, 3.44, 0.37], [6.8, 9.06, 4.72], [7.03, 6.01, 5.61], [1.85, 6.32, 8.83], [1.43, 2.1, 2.28], [4.01, 4.26, 9.59], [0.28, 4.16, 7.72], [10.78, 10.93, 7.27], [10.24, 8.97, 3.05], [9.24, 9.95, 5.85], [4.13, 3.06, 2.7], [9.93, 6.93, 0.99], [6.79, 4.7, 8.14], [6.67, 9.7, 1.72], [1.76, 1.96, 9.24], [4.46, 5.6, 4.19], [6.92, 0.88, 0.4], [2.91, 1.39, 4.58]]}}, "density": {"method": "The volume that VASP's r²SCAN+rVV10 gave after the learned potential's quench.", "known_error": "It was 4% from the measured density (root mean square) in 45 oxide glasses and dense films.", "g_per_cm3": 2.39}, "thermal_conductivity": {"method": "Calculated by the harmonic theory of Allen and Feldman, in r²SCAN+rVV10 without spin, by our plane-wave PAW DFT code. That relaxed the cell's atoms again at its volume, to 0.003 eV/Å, and found its force constants by perturbation theory, at 500 eV and Γ. They were interpolated to 4×4×4 wavevectors, with the long-ranged forces of the Born charges. A mode's diffusivity sums its couplings to the others by the heat flux, and we gave that sum's delta function a Gaussian's standard deviation of 1.5 meV, which is four spacings of the lower half of the modes. The modes have Bose–Einstein statistics, and the structure is frozen at every temperature. Anharmonicity, the long free paths of sound waves, any electrons' heat and a film's interfaces are left out.", "known_error": "It usually reads low, and it failed its check on films. For about 55 bulk oxide glasses at room temperature, it gave a median 0.8 of the measured value, and 0.65 to 1.1 for eight in ten. About a quarter of those were measured as diffusivities, which we multiplied by our own heat capacities. For 19 oxide and nitride films the median was 0.8 too, but that range was 0.5 to 1.6, and it predicted the changes between one laboratory's films no better than assuming none. In–Zn and In–Ga–Zn oxides read 0.45 to 0.75, and no oxide of Hf or Zr could be checked. Other temperatures are nearly unchecked, and the cold values can be much lower still, as Si₃N₄'s was at 100 K.", "at_300_k_w_per_m_k": 0.753, "along_x_y_and_z_at_300_k_w_per_m_k": [0.844, 0.727, 0.689], "by_temperature_w_per_m_k": {"100 K": 0.405, "150 K": 0.541, "200 K": 0.634, "250 K": 0.702, "300 K": 0.753, "400 K": 0.825, "500 K": 0.871, "600 K": 0.902}}, "dielectric_response": {"method": "Perturbation theory in r²SCAN+rVV10 by our DFT code, on a shifted 2×2×2 mesh, with the ions' part from the harmonic modes at Γ. One soft mode can dominate that part in a cell.", "known_error": "These weren't themselves checked against measurements. In 356 oxide cells both constants were a median 2% above those of a method in VASP, whose static constant erred by about 25% against measured oxides. That one was 1.6 to 1.8 times too high for five of nine films with much La or Zr, and only 0.4 to 0.6 of the four highest measured constants, those of Nb₂O₅, SrTa₂O₆, LaLuO₃ and a bismuth borate.", "electronic_dielectric_constant": 2.2, "static_dielectric_constant": 4.04, "mean_born_charges_e": {"Ge": 3.39, "O": -1.56, "P": 3.4, "Si": 3.22}}, "run_times": ["r²SCAN+rVV10 relaxation, perturbation theory with a field and Allen–Feldman sums in our DFT code (99 atoms): 434 s on 16 vCPUs (AMD EPYC)."]}